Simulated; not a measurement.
{"formula": "RbPdAsS4", "space_group": "I4/mcm", "property": "band gap", "method": {"name": "HSE06, without phonons or spin–orbit coupling, but for the values that name the coupling", "program": "dft", "known_error": "In our tests on nine compounds of Pd, Pt or Ir without moments, none an oxide, fluoride or chloride, HSE06 missed the measured gap by 0.3 eV on average, either way."}, "notes": ["Coordinates of k are in the reciprocal axes of the conventional cell."], "structure": {"cell": {"a": 8.017, "c": 12.627}, "sites": [["Rb", "4a", 0, 0, 0.25], ["Pd", "4d", 0, 0.5, 0], ["As", "4b", 0, 0.5, 0.25], ["S", "16l", 0.1426, 0.6426, 0.134]], "relaxed_in": "r²SCAN+rVV10", "starting_structure": "a calculated one from the Open Quantum Materials Database"}, "values": {"band_gap_eV": 2.62, "gap_type": "indirect", "valence_top_at": "zone-boundary point k = (0, 0, 1)", "conduction_bottom_at": "zone-boundary point k = (0.5, 0.5, 0)", "least_direct_gap_eV": 2.81, "least_direct_gap_at": "zone-boundary point k = (0.5, 0.5, 0)", "band_gap_with_spin_orbit_eV": 2.62}, "ground_state": {"method": "r²SCAN+rVV10", "program": "dft", "energy_above_hull_meV_per_atom": 29, "band_gap_eV": 1.62, "magnetic_order": "none"}, "notes_on_the_results": {"notes": ["Spin–orbit coupling doesn't change the gap in r²SCAN on this structure, and so is taken not to change HSE06's."]}, "run_times": {"this_property": ["HSE06 single point with band energies (14 atoms, 3×3×3 k-mesh, bands at 4 k-points): 33 s on 16 vCPUs (Intel Xeon).", "r²SCAN single point, 2 runs (14 atoms): 8 s (3×3×3 k-mesh) and 17 s (5×5×5 k-mesh) on 4 vCPUs (Intel Xeon).", "r²SCAN single point with band energies, 3 runs (14 atoms, 3×3×3 k-mesh): from 20 s (bands at 6 k-points) to 43 s (bands at 21 k-points) on 4 vCPUs (Intel Xeon), summing to 86 s.", "r²SCAN+SOC single point with band energies (14 atoms, 3×3×3 k-mesh, with a search for the band edges over many further k-points): 20 s on 16 vCPUs (Intel Xeon).", "Together these used 22 vCPU-minutes.", "Of these, the runs added for a study of the band edges with spin–orbit coupling (methods run: r²SCAN, r²SCAN+SOC) used 13 vCPU-minutes.", "A calculation may also rest on runs that weren't added for it."]}}